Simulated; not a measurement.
{"formula": "Y2Au3Si2", "space_group": "C2/m", "property": "relaxed structure and formation energy", "method": {"name": "r²SCAN", "program": "our DFT code", "known_error": "On alloys and other crystals with few anions or none in our tests, it missed measured formation enthalpies by 0.05 eV per atom and volumes by 1.5% on average. Its competing phases and elements may have used any of our builds. Put on one zero, their energies agreed within 0.13 meV per atom in nine of ten, but about one magnetic run in fifty ended in another state."}, "notes": ["A learned potential took the relaxation's first steps, and DFT finished it. No distortion of lower symmetry was looked for, except any that an order of spins or orbitals brings, so the crystal may be unstable against one.", "The values with spin–orbit coupling rest on a further run, with no atom moved. All the others leave it out. In our tests on six compounds, our DFT code and VASP differed by 0.01 eV per atom on average in the coupling's effect on the formation energy.", "The hull is built from a list of measured and predicted phases of these elements, in the same method. Most of those were relaxed by a learned potential and then loosely by DFT, which in a few left the potential's cell as it was.", "In our tests the cohesive energies of 22 transition metals missed by 0.4 eV per atom on average, and a compound carries its elements' errors in proportion.", "The states at the Fermi level are averaged over about 0.1 eV.", "A label such as Au1 counts that element's sites, in the structure's order.", "The formation energy is relative to hcp Y (ferromagnetic in r²SCAN, unlike the real metal; the moments lower that metal by about 40 meV per Y atom), fcc Au and diamond Si.", "Our list of phases has no other structure of this formula, so none was compared."], "structure": {"cell": {"a": 10.317, "b": 4.027, "c": 7.196, "beta": 115.33}, "sites": [["Y", "4i", 0.3604, 0, 0.2241], ["Au", "2a", 0, 0, 0], ["Au", "4i", 0.1223, 0, 0.4454], ["Si", "4i", 0.353, 0, 0.8]], "relaxed_in": "r²SCAN", "before_relaxation": {"source": "a calculated one from the Alexandria database", "space_group": "C2/m", "cell": {"a": 10.325, "b": 4.053, "c": 7.25, "beta": 115.02}, "sites": [["Y", "4i", 0.3597, 0, 0.2229], ["Au", "2a", 0, 0, 0], ["Au", "4i", 0.1226, 0, 0.4455], ["Si", "4i", 0.3527, 0, 0.801]]}}, "values": {"formation_energy_eV_per_atom": -0.711, "energy_above_hull_meV_per_atom": 113, "cohesive_energy_eV_per_atom": 4.69, "band_gap_eV": 0.0, "states_at_fermi_level_per_eV_per_atom": 0.28, "unenhanced_sommerfeld_coefficient_mJ_per_K2_per_mol_of_atoms": 0.67, "density_g_per_cm3": 10.14, "volume_Å3_per_atom": 19.3, "magnetic_order": "none", "formation_energy_with_spin_orbit_eV_per_atom": -0.733, "band_gap_with_spin_orbit_eV": 0.0, "states_at_fermi_level_with_spin_orbit_per_eV_per_atom": 0.29, "dimensions_of_bonding": 3, "is_polar": false, "nearest_neighbours_Å": {"Au–Si": 2.56, "Y–Si": 2.93}, "neighbours": {"Y": "4 Si (2 at 2.93, 1 at 3.02 and 1 at 3.04 Å), 8 Au at 3.06 to 3.45 Å and 2 Y at 3.65 Å", "Au1": "4 Si at 2.56 Å, 2 Au at 2.90 Å and 6 Y (4 at 3.27 and 2 at 3.36 Å)", "Au2": "3 Si (1 at 2.64 and 2 at 2.76 Å), 4 Au (1 at 2.90, 1 at 2.95 and 2 at 3.14 Å) and 5 Y (2 at 3.06, 2 at 3.20 and 1 at 3.45 Å)", "Si": "5 Au (2 at 2.56, 1 at 2.64 and 2 at 2.76 Å) and 4 Y (2 at 2.93, 1 at 3.02 and 1 at 3.04 Å)"}, "shortest_distances_of_other_pairs_Å": {"Si–Si": 3.16}, "lowest_mixture_of_other_formulas": [{"formula": "YAu2Si", "space_group": "Pnma", "share_of_atoms": 0.571, "formation_energy_eV_per_atom": -0.753, "structure_is_by_analogy": true}, {"formula": "YAuSi", "space_group": "P6_3mc", "share_of_atoms": 0.429, "formation_energy_eV_per_atom": -0.918, "structure_is_from": "the Materials Project"}], "energy_above_that_mixture_meV_per_atom": 113}, "notes_on_the_results": {"notes": ["No lower state came from starting with parallel spins."]}, "run_times": {"relaxation_and_ground_state": ["The learned potential PET-MAD, first guess at the structure, which DFT may not use (7 atoms): 9 s on 4 vCPUs (Intel Xeon).", "Our DFT code, r²SCAN single point, 4 runs (7 atoms): from 6 s (72 k-points, spin-polarised) to 11 s (240 k-points, spin-polarised, light settings) on 4 vCPUs (AMD EPYC), summing to 32 s.", "Our DFT code, r²SCAN single point (7 atoms, 735 k-points): 6 s on 16 vCPUs (AMD EPYC).", "Our DFT code, r²SCAN relaxation, 2 runs (7 atoms): 6 s (288 k-points, 6 steps) and 7 s (735 k-points, 4 steps) on 16 vCPUs (AMD EPYC).", "Our DFT code, r²SCAN single point with band energies (7 atoms, 360 k-points, bands at 418 k-points): 8 s on 16 vCPUs (AMD EPYC).", "Our DFT code, r²SCAN single point with density of states (7 atoms, 147 k-points, 1,176-point k-mesh for the density of states): 5 s on 16 vCPUs (AMD EPYC).", "Our DFT code, r²SCAN+SOC single point with density of states (7 atoms, 147 k-points, 1,176-point k-mesh for the density of states): 13 s on 16 vCPUs (AMD EPYC).", "Together these used 15 vCPU-minutes."]}}